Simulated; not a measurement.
{"formula": "SrSiO3", "space_group": "P2_12_12_1", "property": "infrared spectrum", "method": {"name": "r²SCAN, from the harmonic vibrations at Γ and the Born charges", "program": "dft", "known_error": "In our tests of r²SCAN on 200 measured infrared and Raman lines of 41 crystals, half of the frequencies were within 1.6% and nine in ten within 7%, soft ones worst, but no intensity was compared with a measurement."}, "notes": ["By symmetry, the optical modes are 15A, seen in Raman spectra alone; and 14B1 + 14B2 + 14B3, seen in both Raman and infrared spectra.", "Only a few kinds of bond are examined in naming a mode's motion, so it may also stretch others.", "The lines are at their harmonic, transverse frequencies. Stability away from Γ wasn't calculated. Intensities are areas, averaged over directions and for a mole of the formula as it's written. A relative one has the largest as 100, and is null where symmetry forbids the line. Brackets give the direction of the field that is absorbed. Only the main shares of the kinetic energy are given.", "The remaining notes are on the crystal's structure and ground state.", "The gap in r²SCAN is typically 20 to 30% too narrow, by our tests."], "caution": "Some of these results are doubtful; see the notes after them.", "values": {"infrared_active_lines": 42, "strongest_line_cm-1": 992, "its_intensity_km_per_mol": 524, "total_intensity_km_per_mol": 3011, "highest_polar_longitudinal_frequency_cm-1": 1100, "lines": [{"frequency_cm-1": 54, "symmetry": "B1 (∥ c)", "relative_intensity": 1, "raman_active": true, "kinetic_energy": "Sr 51%, O 30%, Si 19%"}, {"frequency_cm-1": 62, "symmetry": "A", "relative_intensity": null, "raman_active": true, "kinetic_energy": "Sr 66%, O 21%"}, {"frequency_cm-1": 79, "symmetry": "B2 (∥ b)", "relative_intensity": 3, "raman_active": true, "kinetic_energy": "Sr 66%, O 33%"}, {"frequency_cm-1": 88, "symmetry": "A", "relative_intensity": null, "raman_active": true, "kinetic_energy": "Sr 86%"}, {"frequency_cm-1": 92, "symmetry": "B1 (∥ c)", "relative_intensity": 1, "raman_active": true, "kinetic_energy": "Sr 92%"}, {"frequency_cm-1": 101, "symmetry": "B3 (∥ a)", "relative_intensity": 4, "raman_active": true, "kinetic_energy": "Sr 71%, O 21%"}, {"frequency_cm-1": 106, "symmetry": "B2 (∥ b)", "relative_intensity": 2, "raman_active": true, "kinetic_energy": "Sr 93%"}, {"frequency_cm-1": 115, "symmetry": "A", "relative_intensity": null, "raman_active": true, "kinetic_energy": "Sr 48%, O 39%"}, {"frequency_cm-1": 122, "symmetry": "B3 (∥ a)", "relative_intensity": 13, "raman_active": true, "kinetic_energy": "Sr 61%, O 29%"}, {"frequency_cm-1": 124, "symmetry": "A", "relative_intensity": null, "raman_active": true, "kinetic_energy": "Sr 50%, O 41%"}, {"frequency_cm-1": 136, "symmetry": "B1 (∥ c)", "relative_intensity": 10, "raman_active": true, "kinetic_energy": "O 47%, Sr 37%, Si 16%"}, {"frequency_cm-1": 150, "symmetry": "B2 (∥ b)", "relative_intensity": 16, "raman_active": true, "kinetic_energy": "O 50%, Sr 32%, Si 18%"}, {"frequency_cm-1": 151, "symmetry": "B3 (∥ a)", "relative_intensity": 4, "raman_active": true, "kinetic_energy": "Sr 72%, O 24%"}, {"frequency_cm-1": 172, "symmetry": "B3 (∥ a)", "relative_intensity": 2, "raman_active": true, "kinetic_energy": "O 68%, Sr 17%"}, {"frequency_cm-1": 174, "symmetry": "B1 (∥ c)", "relative_intensity": 11, "raman_active": true, "kinetic_energy": "Sr 47%, O 45%"}, {"frequency_cm-1": 174, "symmetry": "B2 (∥ b)", "relative_intensity": 4, "raman_active": true, "kinetic_energy": "O 51%, Si 38%"}, {"frequency_cm-1": 186, "symmetry": "A", "relative_intensity": null, "raman_active": true, "kinetic_energy": "O 60%, Sr 22%, Si 17%"}, {"frequency_cm-1": 204, "symmetry": "A", "relative_intensity": null, "raman_active": true, "kinetic_energy": "O 78%, Sr 16%"}, {"frequency_cm-1": 205, "symmetry": "B3 (∥ a)", "relative_intensity": 4, "raman_active": true, "kinetic_energy": "O 88%"}, {"frequency_cm-1": 216, "symmetry": "B2 (∥ b)", "relative_intensity": 8, "raman_active": true, "kinetic_energy": "O 57%, Sr 41%"}, {"frequency_cm-1": 222, "symmetry": "B1 (∥ c)", "relative_intensity": 6, "raman_active": true, "kinetic_energy": "O 78%"}, {"frequency_cm-1": 259, "symmetry": "A", "relative_intensity": null, "raman_active": true, "kinetic_energy": "O 77%, Si 16%"}, {"frequency_cm-1": 262, "symmetry": "B2 (∥ b)", "relative_intensity": 0, "raman_active": true, "kinetic_energy": "O 91%"}, {"frequency_cm-1": 263, "symmetry": "B1 (∥ c)", "relative_intensity": 0, "raman_active": true, "kinetic_energy": "O 90%"}, {"frequency_cm-1": 288, "symmetry": "B3 (∥ a)", "relative_intensity": 2, "raman_active": true, "kinetic_energy": "O 69%, Si 19%"}, {"frequency_cm-1": 324, "symmetry": "B2 (∥ b)", "relative_intensity": 0, "raman_active": true, "kinetic_energy": "O 92%"}, {"frequency_cm-1": 331, "symmetry": "B1 (∥ c)", "relative_intensity": 0, "raman_active": true, "kinetic_energy": "O 92%"}, {"frequency_cm-1": 362, "symmetry": "A", "relative_intensity": null, "raman_active": true, "kinetic_energy": "O 94%"}, {"frequency_cm-1": 363, "symmetry": "B3 (∥ a)", "relative_intensity": 7, "raman_active": true, "kinetic_energy": "O 93%"}, {"frequency_cm-1": 400, "symmetry": "B1 (∥ c)", "relative_intensity": 25, "raman_active": true, "kinetic_energy": "O 88%"}, {"frequency_cm-1": 408, "symmetry": "A", "relative_intensity": null, "raman_active": true, "kinetic_energy": "O 88%"}, {"frequency_cm-1": 416, "symmetry": "B3 (∥ a)", "relative_intensity": 22, "raman_active": true, "kinetic_energy": "O 86%"}, {"frequency_cm-1": 419, "symmetry": "B2 (∥ b)", "relative_intensity": 4, "raman_active": true, "kinetic_energy": "O 95%"}, {"frequency_cm-1": 422, "symmetry": "B3 (∥ a)", "relative_intensity": 10, "raman_active": true, "kinetic_energy": "O 61%, Si 37%"}, {"frequency_cm-1": 422, "symmetry": "A", "relative_intensity": null, "raman_active": true, "kinetic_energy": "O 67%, Si 30%"}, {"frequency_cm-1": 498, "symmetry": "A", "relative_intensity": null, "raman_active": true, "kinetic_energy": "O 59%, Si 41%"}, {"frequency_cm-1": 510, "symmetry": "B3 (∥ a)", "relative_intensity": 29, "raman_active": true, "kinetic_energy": "O 67%, Si 32%"}, {"frequency_cm-1": 529, "symmetry": "B2 (∥ b)", "relative_intensity": 12, "raman_active": true, "kinetic_energy": "O 71%, Si 28%"}, {"frequency_cm-1": 532, "symmetry": "B1 (∥ c)", "relative_intensity": 1, "raman_active": true, "kinetic_energy": "O 52%, Si 48%"}, {"frequency_cm-1": 537, "symmetry": "B2 (∥ b)", "relative_intensity": 3, "raman_active": true, "kinetic_energy": "O 58%, Si 42%"}, {"frequency_cm-1": 538, "symmetry": "B1 (∥ c)", "relative_intensity": 0, "raman_active": true, "kinetic_energy": "O 77%, Si 22%"}, {"frequency_cm-1": 609, "symmetry": "A", "relative_intensity": null, "raman_active": true, "kinetic_energy": "O 65%, Si 35%"}, {"frequency_cm-1": 610, "symmetry": "B3 (∥ a)", "relative_intensity": 15, "raman_active": true, "kinetic_energy": "O 64%, Si 36%"}, {"frequency_cm-1": 746, "symmetry": "B1 (∥ c)", "relative_intensity": 22, "raman_active": true, "kinetic_energy": "Si 52%, O 48%", "motion": "stretches Si–O"}, {"frequency_cm-1": 759, "symmetry": "B2 (∥ b)", "relative_intensity": 2, "raman_active": true, "kinetic_energy": "O 54%, Si 46%", "motion": "stretches Si–O"}, {"frequency_cm-1": 879, "symmetry": "A", "relative_intensity": null, "raman_active": true, "kinetic_energy": "O 81%, Si 19%", "motion": "stretches Si–O"}, {"frequency_cm-1": 879, "symmetry": "B3 (∥ a)", "relative_intensity": 82, "raman_active": true, "kinetic_energy": "O 81%, Si 19%", "motion": "stretches Si–O"}, {"frequency_cm-1": 893, "symmetry": "B1 (∥ c)", "relative_intensity": 28, "raman_active": true, "kinetic_energy": "O 88%", "motion": "stretches Si–O"}, {"frequency_cm-1": 904, "symmetry": "B2 (∥ b)", "relative_intensity": 7, "raman_active": true, "kinetic_energy": "O 94%", "motion": "stretches Si–O"}, {"frequency_cm-1": 966, "symmetry": "A", "relative_intensity": null, "raman_active": true, "kinetic_energy": "O 67%, Si 33%", "motion": "stretches Si–O"}, {"frequency_cm-1": 969, "symmetry": "B3 (∥ a)", "relative_intensity": 11, "raman_active": true, "kinetic_energy": "O 67%, Si 33%", "motion": "stretches Si–O"}, {"frequency_cm-1": 971, "symmetry": "B1 (∥ c)", "relative_intensity": 44, "raman_active": true, "kinetic_energy": "O 77%, Si 23%", "motion": "stretches Si–O"}, {"frequency_cm-1": 992, "symmetry": "B2 (∥ b)", "relative_intensity": 100, "raman_active": true, "kinetic_energy": "O 63%, Si 37%", "motion": "stretches Si–O"}, {"frequency_cm-1": 1020, "symmetry": "A", "relative_intensity": null, "raman_active": true, "kinetic_energy": "O 52%, Si 48%", "motion": "stretches Si–O"}, {"frequency_cm-1": 1024, "symmetry": "B1 (∥ c)", "relative_intensity": 35, "raman_active": true, "kinetic_energy": "O 52%, Si 48%", "motion": "stretches Si–O"}, {"frequency_cm-1": 1042, "symmetry": "B3 (∥ a)", "relative_intensity": 0, "raman_active": true, "kinetic_energy": "O 53%, Si 47%", "motion": "stretches Si–O"}, {"frequency_cm-1": 1052, "symmetry": "B2 (∥ b)", "relative_intensity": 23, "raman_active": true, "kinetic_energy": "O 56%, Si 44%", "motion": "stretches Si–O"}]}, "structure": {"cell": {"a": 4.415, "b": 5.367, "c": 11.998}, "sites": [["Sr", "4a", 0.2197, 0.1797, 0.3613], ["Si", "4a", 0.1724, 0.8109, 0.5759], ["O", "4a", 0.1947, 0.2812, 0.9521], ["O", "4a", 0.2342, 0.1035, 0.5886], ["O", "4a", 0.2519, 0.6266, 0.6761]], "relaxed_in": "r²SCAN", "starting_structure": "a calculated one from the Open Quantum Materials Database"}, "ground_state": {"method": "r²SCAN", "program": "dft", "energy_above_hull_meV_per_atom": 45, "magnetic_order": "none"}, "notes_on_the_results": {"notes": ["The second strongest line, at 879 cm⁻¹, is 82% as strong as the strongest, so a small error could make them change places.", "The Born charges, as means over directions and each element's atoms, are 2.46 for Sr, 2.96 for Si and −1.81 for O. A line's dipole needn't follow from the mean Born charges, since their principal values run from −2.67 to −1.35 for O.", "The remaining notes are on the crystal's structure and ground state.", "The crystal lies 45 meV per atom above another structure of this formula, a measured one (COD 2006166) in space group C2/c."]}, "run_times": {"this_property": ["r²SCAN DFPT Γ-point phonons, permittivity and Born charges with their ground state (20 atoms, 40 k-points, further k-points of its own for the field's response): 59 s on 16 vCPUs (Intel Xeon)."]}}